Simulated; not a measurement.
{"formula": "Ga3Sn5F19", "space_group": "I4cm", "property": "spin–orbit splittings at the band edges", "method": {"name": "r²SCAN with spin–orbit coupling", "program": "dft", "known_error": "In our tests on 11 semiconductors with no atom heavier than tellurium, r²SCAN's split-off energies were typically 5% under the measured ones (in Carrier and Wei, arXiv:cond-mat/0403409), while its gaps are usually too narrow, and its spin splittings have had only one test against measurement (Sakano et al., arXiv:1205.3005)."}, "notes": ["The bands, and so the gap, were made self-consistent with spin–orbit coupling, with no atom moved.", "Coordinates of k are in the reciprocal axes of the conventional cell.", "The remaining notes are on the crystal's structure and ground state.", "The gap of a halide in r²SCAN is typically 25 to 35% too narrow, by our tests."], "values": {"r²SCAN_gap_without_the_coupling_eV": 4.26, "r²SCAN_gap_with_the_coupling_eV": 4.23, "valence_top_at": "zone-boundary point k = (0.5, 0.5, 0)", "conduction_bottom_at": "near k = (0.04, 0.04, 0.42)", "valence_spin_splitting_meV": 0, "valence_spin_splitting_coefficient_α_eV_Å": "under 0.05", "conduction_spin_splitting_meV": 6}, "structure": {"cell": {"a": 14.268, "c": 7.912}, "sites": [["Ga", "4a", 0, 0, 0], ["Ga", "8c", 0.1583, 0.6583, 0.2317], ["Sn", "4b", 0.5, 0, 0.0965], ["Sn", "16d", 0.0719, 0.2279, 0.1489], ["F", "4a", 0, 0, 0.2571], ["F", "8c", 0.0702, 0.5702, 0.318], ["F", "8c", 0.1183, 0.6183, 0.6619], ["F", "8c", 0.2411, 0.7411, 0.1391], ["F", "16d", 0.0326, 0.1268, 0.5119], ["F", "16d", 0.0571, 0.3097, 0.5809], ["F", "16d", 0.1088, 0.2519, 0.8876]], "relaxed_in": "r²SCAN", "starting_structure": "a guess, made by putting other elements into another crystal's structure, and relaxing or resizing it with learned potentials"}, "ground_state": {"method": "r²SCAN", "program": "dft", "energy_above_hull_meV_per_atom": 6, "magnetic_order": "none"}, "notes_on_the_results": {"notes": ["Without the coupling, neither edge is a threefold level that lies clear of the other bands, so no split-off energy is given.", "Spins at the valence edge: the band's two branches lie within 1 meV of each other. Near the zone-boundary point k = (0.5, 0.5, 0) they have no splitting that is linear in k, or one with a coefficient under 0.05 eV Å.", "Spins at the conduction edge: the band's two branches lie 6.3 meV apart. The edge is a valley away from the k-points at which time reversal makes them meet, so it has no linear coefficient. Of such points the band comes nearest to the edge at the zone-boundary point k = (0.5, 0, 0.5), 81 meV higher, near which its branches part by 2αk, with α of 0.68 eV Å roughly along [1 0 1], 0.11 roughly along [1 0 −3], and next to nothing at right angles to both."]}, "run_times": {"this_property": ["r²SCAN+SOC single point with band energies (54 atoms, 3×3×3 k-mesh, with a search for the band edges over many further k-points): 5.0 min on 16 vCPUs (AMD EPYC)."]}}